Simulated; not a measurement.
{"formula": "Li2SeO4·H2O", "space_group": "P2_1", "property": "phonon spectrum", "method": {"name": "harmonic phonons by finite displacements in r²SCAN", "program": "The DFT code for the forces and phonopy 4.13 for the interpolation, with our own scripts for the force constants and sums", "known_error": "In our tests of r²SCAN on insulators without moments, the highest optical frequency at Γ, without any longitudinal shift, was typically 1.3% from the measured one (91 crystals) and the entropy at 298 K 1.2% (62), with nine in ten within about 6 and 4%, but one soft polar mode was 30% too low."}, "notes": ["The force constants are from frozen waves at 8 distinct wavevectors, on a superlattice that is at least 9 Å across.", "The LO–TO splitting is from Born charges and ε∞ found by perturbation theory with r²SCAN.", "The optical frequencies at Γ are without the shift of the longitudinal modes.", "On a superlattice under 10 Å across the displacements may be off by 5% or more, since it has few of the long waves on which they rest.", "The sums over the modes are given whether or not the crystal survives to each temperature, and leave out anharmonicity and thermal expansion.", "An instability between the calculated wavevectors could be missed, as could a weak one to a uniform strain.", "The Debye temperature is that of a Debye spectrum with the same mean frequency, and can lie far from the usual one, which rests on the sound waves.", "The dispersion's lines are in the reciprocal axes of the conventional cell, and run from Γ up to the wave that doubles the primitive cell. A point with * is interpolated, which is least sure for the lowest branches, and can make a real mode imaginary. At ζ = 0 the longitudinal modes have their shift for that direction. On a superlattice under 10 Å across, a low mode with * can be off by half or more, as one was in our test of HfVGe.", "Wavevectors q are in the reciprocal axes of the conventional cell.", "The remaining notes are on the crystal's structure and ground state.", "The gap in r²SCAN is typically 20 to 30% too narrow, by our tests."], "structure": {"cell": {"a": 5.588, "b": 4.98, "c": 8.411, "beta": 107.28}, "sites": [["Li", "2a", 0.0607, 0, 0.3975], ["Li", "2a", 0.1843, 0.5114, 0.003], ["H", "2a", 0.4574, 0.8762, 0.3215], ["H", "2a", 0.5086, 0.115, 0.4509], ["Se", "2a", 0.2175, 0.012, 0.7924], ["O", "2a", 0.0542, 0.1336, 0.6107], ["O", "2a", 0.109, 0.1399, 0.9379], ["O", "2a", 0.1795, 0.6835, 0.7894], ["O", "2a", 0.4085, 0.9549, 0.4133], ["O", "2a", 0.4884, 0.5957, 0.1738]], "relaxed_in": "r²SCAN", "starting_structure": "a measured one from the Crystallography Open Database"}, "values": {"has_imaginary_modes": false, "highest_frequency_cm-1": 3676, "optical_frequencies_at_gamma_cm-1": [75, 82, 84, 105, 123, 128, 136, 146, 151, 163, 173, 183, 198, 209, 253, 303, 312, 314, 336, 347, 359, 380, 381, 385, 408, 419, 421, 435, 446, 450, 470, 475, 487, 494, 496, 497, 508, 521, 564, 621, 666, 749, 774, 850, 857, 866, 868, 875, 890, 898, 917, 1594, 1608, 3537, 3557, 3643, 3670], "highest_longitudinal_frequency_at_gamma_cm-1": 3676, "frequencies_at_zone_boundary_cm-1": {"q = (0, 0, 1/2)": [41, 57, 60, 62, 85, 89, 93, 97, 129, 137, 148, 149, 161, 168, 187, 199, 230, 235, 312, 315, 320, 328, 339, 356, 373, 383, 404, 405, 423, 428, 430, 449, 462, 465, 476, 488, 493, 499, 503, 526, 545, 567, 625, 687, 751, 777, 853, 854, 870, 872, 892, 896, 921, 924, 1595, 1608, 3537, 3564, 3643, 3676], "q = (1/2, 0, 0)": [44, 66, 83, 86, 89, 93, 102, 110, 116, 129, 148, 153, 174, 180, 183, 200, 206, 250, 310, 312, 320, 332, 351, 368, 371, 377, 389, 392, 408, 423, 438, 461, 464, 467, 475, 488, 499, 508, 509, 519, 541, 572, 613, 662, 756, 771, 852, 855, 866, 871, 880, 904, 908, 944, 1598, 1608, 3539, 3561, 3645, 3670], "q = (1/2, 0, 1/2)": [54, 63, 64, 73, 89, 100, 110, 110, 123, 130, 138, 153, 171, 171, 193, 211, 215, 238, 310, 312, 320, 331, 357, 359, 372, 382, 387, 396, 399, 429, 433, 456, 474, 476, 482, 485, 497, 504, 510, 525, 535, 561, 616, 656, 760, 769, 852, 855, 873, 873, 875, 885, 920, 943, 1598, 1609, 3538, 3565, 3644, 3670], "q = (0, 1/2, 0)": [62, 62, 84, 84, 95, 95, 109, 109, 125, 125, 148, 148, 161, 161, 178, 178, 194, 194, 308, 308, 336, 336, 341, 341, 380, 380, 392, 392, 428, 428, 454, 454, 471, 471, 485, 485, 516, 516, 527, 527, 550, 550, 675, 675, 732, 732, 863, 863, 884, 884, 889, 889, 906, 906, 1607, 1607, 3552, 3552, 3662, 3662], "q = (0, 1/2, 1/2)": [64, 64, 81, 81, 93, 93, 114, 114, 128, 128, 141, 141, 161, 161, 178, 178, 198, 198, 315, 315, 324, 324, 345, 345, 371, 371, 396, 396, 432, 432, 453, 453, 465, 465, 492, 492, 511, 511, 532, 532, 548, 548, 674, 674, 734, 734, 863, 863, 877, 877, 888, 888, 911, 911, 1607, 1607, 3552, 3552, 3662, 3662], "q = (1/2, 1/2, 1/2)": [73, 73, 91, 91, 104, 104, 113, 113, 118, 118, 149, 149, 161, 161, 171, 171, 209, 209, 316, 316, 325, 325, 329, 329, 379, 379, 398, 398, 427, 427, 460, 460, 471, 471, 486, 486, 520, 520, 528, 528, 542, 542, 659, 659, 737, 737, 864, 864, 878, 878, 894, 894, 913, 913, 1606, 1606, 3551, 3551, 3660, 3660], "q = (1/2, 1/2, 0)": [73, 73, 91, 91, 101, 101, 117, 117, 125, 125, 146, 146, 162, 162, 167, 167, 210, 210, 312, 312, 324, 324, 339, 339, 368, 368, 405, 405, 429, 429, 454, 454, 471, 471, 494, 494, 516, 516, 526, 526, 547, 547, 661, 661, 735, 735, 864, 864, 881, 881, 886, 886, 917, 917, 1606, 1606, 3551, 3551, 3661, 3661]}, "dispersion_cm-1": {"(ζ, 0, 0)": {"ζ = 0": [0, 0, 0, 75, 82, 84, 105, 123, 128, 138, 146, 152, 163, 175, 183, 198, 209, 256, 303, 312, 317, 340, 347, 361, 381, 383, 385, 408, 421, 422, 436, 449, 450, 475, 479, 490, 494, 497, 506, 521, 555, 564, 623, 675, 749, 774, 850, 857, 867, 868, 881, 890, 917, 947, 1598, 1608, 3537, 3561, 3643, 3671], "ζ = 1/4*": [32, 38, 60, 76, 88, 93, 106, 116, 118, 129, 149, 159, 164, 171, 182, 205, 209, 253, 307, 310, 320, 337, 347, 367, 370, 380, 392, 404, 408, 422, 438, 454, 459, 473, 479, 484, 497, 502, 509, 518, 549, 569, 619, 669, 752, 772, 851, 856, 866, 870, 880, 897, 912, 946, 1598, 1608, 3538, 3561, 3644, 3671], "ζ = 1/2": [44, 66, 83, 86, 89, 93, 102, 110, 116, 129, 148, 153, 174, 180, 183, 200, 206, 250, 310, 312, 320, 332, 351, 368, 371, 377, 389, 392, 408, 423, 438, 461, 464, 467, 475, 488, 499, 508, 509, 519, 541, 572, 613, 662, 756, 771, 852, 855, 866, 871, 880, 904, 908, 944, 1598, 1608, 3539, 3561, 3645, 3670]}, "(0, ζ, 0)": {"ζ = 0": [0, 0, 0, 77, 82, 86, 105, 123, 132, 136, 146, 151, 171, 173, 184, 198, 210, 253, 305, 314, 316, 336, 347, 359, 380, 385, 402, 409, 419, 425, 435, 446, 453, 470, 479, 487, 495, 496, 508, 521, 531, 621, 623, 666, 749, 774, 857, 857, 866, 875, 888, 898, 916, 922, 1594, 1609, 3537, 3557, 3661, 3670], "ζ = 1/4*": [38, 53, 65, 77, 78, 95, 106, 118, 127, 137, 141, 152, 160, 169, 175, 195, 199, 225, 308, 310, 332, 339, 348, 351, 359, 386, 398, 404, 420, 432, 446, 455, 456, 473, 482, 485, 501, 505, 517, 522, 545, 585, 635, 688, 744, 751, 859, 863, 871, 878, 887, 898, 907, 918, 1599, 1609, 3542, 3557, 3661, 3667], "ζ = 1/2": [62, 62, 84, 84, 95, 95, 109, 109, 125, 125, 148, 148, 161, 161, 178, 178, 194, 194, 308, 308, 336, 336, 341, 341, 380, 380, 392, 392, 428, 428, 454, 454, 471, 471, 485, 485, 516, 516, 527, 527, 550, 550, 675, 675, 732, 732, 863, 863, 884, 884, 889, 889, 906, 906, 1607, 1607, 3552, 3552, 3662, 3662]}, "(0, 0, ζ)": {"ζ = 0": [0, 0, 0, 75, 82, 84, 105, 123, 128, 137, 146, 151, 163, 175, 183, 199, 209, 255, 303, 312, 321, 336, 347, 360, 381, 381, 385, 408, 421, 422, 440, 448, 450, 470, 475, 494, 494, 497, 508, 521, 546, 564, 626, 689, 749, 777, 850, 857, 868, 875, 890, 898, 917, 927, 1596, 1608, 3537, 3564, 3643, 3676], "ζ = 1/4*": [25, 33, 46, 71, 76, 91, 99, 113, 130, 137, 146, 151, 161, 171, 186, 198, 218, 248, 307, 313, 322, 331, 346, 354, 375, 383, 395, 410, 420, 423, 437, 450, 454, 469, 476, 491, 493, 497, 505, 524, 546, 565, 625, 688, 750, 777, 851, 856, 869, 874, 891, 897, 919, 926, 1595, 1608, 3537, 3564, 3643, 3676], "ζ = 1/2": [41, 57, 60, 62, 85, 89, 93, 97, 129, 137, 148, 149, 161, 168, 187, 199, 230, 235, 312, 315, 320, 328, 339, 356, 373, 383, 404, 405, 423, 428, 430, 449, 462, 465, 476, 488, 493, 499, 503, 526, 545, 567, 625, 687, 751, 777, 853, 854, 870, 872, 892, 896, 921, 924, 1595, 1608, 3537, 3564, 3643, 3676]}}, "density_of_states": {"bin_width_cm-1": 200, "percent_of_modes": [27, 19, 25, 7, 13, 0, 0, 1, 3, 0, 0, 0, 0, 0, 0, 0, 0, 3, 3]}, "mean_frequency_cm-1": 670, "mean_frequency_by_element_cm-1": {"Li": 418, "H": 1683, "Se": 335, "O": 433}, "debye_temperature_of_the_mean_frequency_K": 1286, "widest_gap_cm-1": 1928, "branch_groups": [{"branches": 18, "range_cm-1": [0, 257], "kinetic_energy_percent": {"O": 70, "Se": 19}}, {"branches": 26, "range_cm-1": [303, 700], "kinetic_energy_percent": {"Li": 42, "O": 39, "H": 14}}, {"branches": 2, "range_cm-1": [731, 778], "kinetic_energy_percent": {"H": 92}}, {"branches": 8, "range_cm-1": [850, 947], "kinetic_energy_percent": {"O": 82, "Se": 16}}, {"branches": 2, "range_cm-1": [1594, 1609], "kinetic_energy_percent": {"H": 93}}, {"branches": 2, "range_cm-1": [3537, 3571], "kinetic_energy_percent": {"H": 95}}, {"branches": 2, "range_cm-1": [3643, 3676], "kinetic_energy_percent": {"H": 93}}], "zero_point_energy_meV_per_atom": 124.6, "vibrational_free_energy_meV_per_atom": {"50 K": 124, "100 K": 123, "200 K": 115, "298 K": 100, "600 K": 26, "1000 K": -120}, "vibrational_entropy_J_per_K_mol_atoms": {"50 K": 1.5, "100 K": 4.7, "200 K": 11.1, "298 K": 16.7, "600 K": 29.6, "1000 K": 40.5}, "isochoric_heat_capacity_J_per_K_mol_atoms": {"50 K": 3.0, "100 K": 6.5, "200 K": 12.2, "298 K": 15.8, "600 K": 20.5, "1000 K": 22.3}, "isochoric_specific_heat_at_298_K_J_per_g_K": 0.905, "mean_on_site_force_constant_N_per_m": {"Li": 77, "H": 278, "Se": 992, "O": 337}, "rms_displacement_along_one_axis_at_298_K_Å": {"Li": 0.131, "H": 0.232, "Se": 0.103, "O": 0.142}, "rms_displacement_along_one_axis_at_0_K_Å": {"Li": 0.084, "H": 0.157, "Se": 0.041, "O": 0.071}, "rms_displacement_by_axis_at_298_K_Å": {"Li": {"a": 0.136, "b": 0.131, "c": 0.128}, "H": {"a": 0.199, "b": 0.258, "c": 0.228}, "Se": {"a": 0.108, "b": 0.102, "c": 0.098}, "O": {"a": 0.141, "b": 0.144, "c": 0.138}}}, "measured": ["Measured: standard entropy 181.76 J/(mol K) for Li2SeO4(H2O) (298.15 K, derived from Gibbs energy and enthalpy).", "Measured: standard entropy 181.8 J/(mol K) for Li2SeO4(H2O), or 18.18 J/(K·mol of atoms) (single crystal, 298.15 K, derived from formation enthalpy and Gibbs energy, uncertainty 19.4, solubility and calorimetry).", "Measured: standard entropy 181.8 J/(mol K) for Li2SeO4(H2O) (single crystal, 298.15 K, derived from formation enthalpy and Gibbs energy, uncertainty 19.4, solubility and calorimetry)."], "ground_state": {"method": "r²SCAN", "program": "dft", "energy_above_hull_meV_per_atom": 2, "magnetic_order": "none"}, "notes_on_the_results": {"notes": ["The zone's boundary is listed only where a wave doubles the cell. The softest mode there has 50% of its kinetic energy on Se and 44% on O, and moves the atoms mostly along a. O moves furthest."]}, "run_times": {"this_property": ["r²SCAN single point, 61 runs (20 atoms, 64 k-points): 13 to 23 s each on 4 vCPUs (AMD EPYC), summing to 19 min.", "r²SCAN single point, 210 runs (40 atoms, 32 k-points): 9 to 23 s each on 16 vCPUs, summing to 45 min.", "r²SCAN DFPT permittivity and Born charges with their ground state (20 atoms, 48 k-points, further k-points of its own for the field's response): 13 s on 16 vCPUs (AMD EPYC).", "phonopy, phonon spectrum and thermal properties from given force constants (20 atoms): 7 s on 4 vCPUs (AMD EPYC).", "phonopy, phonon density of states from given force constants (20 atoms): 3 s on 4 vCPUs (AMD EPYC).", "phonopy, phonon dispersion from given force constants (20 atoms): 2 s on 4 vCPUs (AMD EPYC).", "Together these used 13 vCPU-hours."]}}